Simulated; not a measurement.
{"formula": "Cu2Au4Ge", "space_group": "Cmmm", "property": "relaxed structure and formation energy", "method": {"name": "r²SCAN", "program": "dft", "known_error": "On alloys and other crystals with few anions or none in our tests, it missed measured formation enthalpies by 0.05 eV per atom and volumes by 1.5% on average. Its competing phases and elements may have used any of our builds. Put on one zero, their energies agreed within 0.13 meV per atom in nine of ten, but about one magnetic run in fifty ended in another state."}, "notes": ["A learned potential took the relaxation's first steps, and DFT finished it. No distortion of lower symmetry was looked for, except any that an order of spins or orbitals brings, so the crystal may be unstable against one.", "The values with spin–orbit coupling rest on a further run, with no atom moved. All the others leave it out.", "The hull is built from a list of measured and predicted phases of these elements, in the same method. Most of those were relaxed by a learned potential and then loosely by DFT, which in a few left the potential's cell as it was.", "In our tests the cohesive energies of 22 transition metals missed by 0.4 eV per atom on average, and a compound carries its elements' errors in proportion.", "The states at the Fermi level are averaged over about 0.1 eV.", "A label such as Au1 counts that element's sites, in the structure's order.", "The formation energy is relative to fcc Cu, fcc Au and diamond Ge.", "Our list of phases has no other structure of this formula, so none was compared."], "structure": {"cell": {"a": 7.376, "b": 7.49, "c": 4.179}, "sites": [["Cu", "4g", 0.3124, 0, 0], ["Au", "4f", 0.25, 0.25, 0.5], ["Au", "4i", 0, 0.1823, 0], ["Ge", "2c", 0.5, 0, 0.5]], "relaxed_in": "r²SCAN", "before_relaxation": {"source": "a calculated one from the Alexandria database", "space_group": "Cmmm", "cell": {"a": 7.349, "b": 7.605, "c": 4.31}, "sites": [["Cu", "4g", 0.3151, 0, 0], ["Au", "4f", 0.25, 0.25, 0.5], ["Au", "4i", 0, 0.183, 0], ["Ge", "2c", 0.5, 0, 0.5]]}}, "values": {"formation_energy_eV_per_atom": 0.055, "energy_above_hull_meV_per_atom": 95, "cohesive_energy_eV_per_atom": 3.57, "band_gap_eV": 0.0, "states_at_fermi_level_per_eV_per_atom": 0.33, "unenhanced_sommerfeld_coefficient_mJ_per_K2_per_mol_of_atoms": 0.77, "density_g_per_cm3": 14.21, "volume_Å3_per_atom": 16.49, "magnetic_order": "none", "formation_energy_with_spin_orbit_eV_per_atom": 0.051, "band_gap_with_spin_orbit_eV": 0.0, "states_at_fermi_level_with_spin_orbit_per_eV_per_atom": 0.33, "dimensions_of_bonding": 3, "is_polar": false, "nearest_neighbours_Å": {"Cu–Ge": 2.51, "Au–Ge": 2.63, "Cu–Au": 2.68}, "neighbours": {"Cu": "2 Ge at 2.51 Å, 8 Au (2 at 2.68, 2 at 2.75 and 4 at 2.84 Å) and 1 Cu at 2.77 Å", "Au1": "2 Ge at 2.63 Å, 4 Au at 2.83 Å and 4 Cu at 2.84 Å", "Au2": "4 Cu (2 at 2.68 and 2 at 2.75 Å) and 5 Au (1 at 2.73 and 4 at 2.83 Å)", "Ge": "4 Cu at 2.51 Å and 4 Au at 2.63 Å"}, "lowest_mixture_of_other_formulas": [{"formula": "CuAu2", "space_group": "I4/mmm", "share_of_atoms": 0.857, "formation_energy_eV_per_atom": -0.046, "structure_is_from": "Alexandria"}, {"formula": "Ge", "share_of_atoms": 0.143}], "energy_above_that_mixture_meV_per_atom": 95}, "notes_on_the_results": {"notes": ["No lower state came from starting with parallel spins."]}, "run_times": {"relaxation_and_ground_state": ["The learned potential PET-MAD, first guess at the structure, which DFT may not use (7 atoms): 13 s on 4 vCPUs (AMD EPYC).", "r²SCAN single point, 5 runs (7 atoms): from 9 s (300 k-points, light settings) to 21 s (800 k-points) on 4 vCPUs (AMD EPYC), summing to 70 s.", "r²SCAN relaxation (7 atoms, 300 k-points, 7 steps): 27 s on 4 vCPUs (AMD EPYC).", "r²SCAN relaxation (7 atoms, 800 k-points, 5 steps): 13 s on 16 vCPUs (AMD EPYC).", "r²SCAN single point with band energies (7 atoms, 384 k-points, bands at 322 k-points): 10 s on 16 vCPUs (AMD EPYC).", "r²SCAN single point with density of states (7 atoms, 192 k-points, 1,536-point k-mesh for the density of states): 17 s on 4 vCPUs (AMD EPYC).", "r²SCAN+SOC single point with density of states (7 atoms, 192 k-points, 1,536-point k-mesh for the density of states): 28 s on 16 vCPUs (AMD EPYC).", "Together these used 22 vCPU-minutes."]}}